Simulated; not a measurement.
{"formula": "La2W2O9", "space_group": "P-1", "property": "Bader charges", "method": {"name": "r²SCAN, with Bader's analysis of the density", "program": "our DFT code", "known_error": "In our tests on over 100 crystals, our DFT code's and VASP's mean charges of an element differed by 0.01 e in the median, and by about 0.3 e at most, in perchlorates, where our DFT code's match a calculation with all the electrons."}, "notes": ["Sites are numbered by element in the order of the structure's list, and are given only where an element's atoms differ by 0.05 e or more.", "A Bader charge is not an oxidation state: in a salt it's usually smaller, and in an alloy it also counts how the atoms share the space.", "Our own script averages the atoms' charges, and gives any maximum of the density on a bond between two like atoms of a non-metal or metalloid to those atoms.", "The values leave out spin–orbit coupling.", "The remaining notes are on the crystal's structure and ground state.", "In a wide-gap oxide of Ti, V, Nb, Ta, Mo or W, the gap in r²SCAN is typically 0 to 15% below the measured edge of absorption, by our tests."], "values": {"mean_charges_e": {"La": 2.27, "W": 3.07, "O": -1.19}, "charges_of_unlike_sites_e": {"O1": -1.14, "O2": -1.13, "O3": -1.14, "O4": -1.26, "O5": -1.16, "O6": -1.25, "O7": -1.22, "O8": -1.16, "O9": -1.22}, "mean_basin_volumes_Å3": {"La": 17.7, "W": 9.4, "O": 13.5}}, "structure": {"cell": {"a": 7.048, "b": 7.291, "c": 7.305, "alpha": 70.41, "beta": 83.42, "gamma": 84.98}, "sites": [["La", "2i", 0.124, 0.4123, 0.2708], ["La", "2i", 0.3427, 0.8486, 0.7419], ["W", "2i", 0.222, 0.9384, 0.2711], ["W", "2i", 0.3435, 0.3543, 0.7972], ["O", "2i", 0.0091, 0.0956, 0.2287], ["O", "2i", 0.1582, 0.7458, 0.4908], ["O", "2i", 0.1545, 0.3539, 0.6502], ["O", "2i", 0.1818, 0.5282, 0.9039], ["O", "2i", 0.2275, 0.818, 0.0887], ["O", "2i", 0.3127, 0.0899, 0.4167], ["O", "2i", 0.3565, 0.1971, 0.0545], ["O", "2i", 0.4787, 0.4649, 0.2919], ["O", "2i", 0.4873, 0.1543, 0.7233]], "relaxed_in": "r²SCAN", "starting_structure": "a measured one from the Crystallography Open Database"}, "ground_state": {"method": "r²SCAN", "program": "our DFT code", "energy_above_hull_meV_per_atom": 0, "magnetic_order": "none"}, "run_times": {"this_property": ["Our DFT code, r²SCAN single point with Bader charges (26 atoms, 120 k-points): 25 s on 16 vCPUs (AMD EPYC)."]}}